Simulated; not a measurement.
{"formula": "Ta3Sb", "space_group": "Pm-3n", "property": "surface energy and work function", "of": {"face": "(1 0 0)", "terminations": ["Ta2Sb, with Ta at 1.32 Å beneath it as cut", "Ta, with Ta2Sb at 1.32 Å beneath it as cut"]}, "method": {"name": "r²SCAN on a slab", "program": "dft", "known_error": "In our r²SCAN tests, work functions were 0.2 eV too low on average and up to 0.7 (37 faces of 16 crystals), and five elements' mean surface energies within 21% of measurement; compounds' are untested."}, "notes": ["The surface stress is rough: in our test on one face of a metal, it went from 0.8 to 1.9 N/m with the mesh and the thickness.", "The cut breaks 32.4 Ta–Ta (2.63 to 3.23 Å) and 21.6 Ta–Sb (2.95 Å) bonds per nm², for the two new faces together.", "The slab's two sides differ, so its energy and stress are their means, and any pair of numbers is in the order of the terminations.", "The slab is bare and stoichiometric. A learned potential (PET-OMat) chose its cut and starting positions, from which r²SCAN relaxed it, with its middle held. A reconstruction may have been missed, and no other thickness was tried.", "The values leave out spin–orbit coupling."], "values": {"mean_surface_energy_J_per_m2": 2.41, "work_function_eV": [4.07, 3.65], "mean_tensile_surface_stress_averaged_over_directions_N_per_m": 2.0, "outer_atoms_move_out_from_slab_middle_A": [{"Ta": -0.25, "Sb": 0.13}, {"Ta": -0.12}]}, "structure": {"cell": {"a": 5.27}, "sites": [["Ta", "6c", 0.25, 0, 0.5], ["Sb", "2a", 0, 0, 0]], "relaxed_in": "r²SCAN", "starting_structure": "a measured one from the Crystallography Open Database", "slab": {"atoms": 24, "thickness_A": 15.8, "surface_cell": {"a": 5.27, "b": 5.27, "gamma": 90.0}}}, "ground_state": {"method": "r²SCAN", "program": "dft", "energy_above_hull_meV_per_atom": 0, "magnetic_order": "none"}, "notes_on_the_results": {"notes": ["Another cut of this face gives 2.36 J/m²."]}, "run_times": {"this_property": ["The learned potential PET-OMat, first guess at the structure, which DFT may not use (8 atoms): 8 s on 4 vCPUs (AMD EPYC).", "The learned potential PET-OMat, screening and relaxations of candidate slabs, 3 runs (at most 112 atoms): from 52 s (1 face) to 1.9 min (8 faces) on 16 vCPUs, summing to 3.9 min.", "r²SCAN relaxation in a fixed cell, 5 runs (cell with vacuum): from 31 s (24 atoms, 35 k-points, 6 steps) to 1.9 min (40 atoms, 20 k-points, 7 steps) on 16 vCPUs, summing to 4.7 min.", "r²SCAN single point (40 atoms, 48 k-points, cell with vacuum): 4 s on one H100 GPU.", "r²SCAN single point, 4 runs: from 22 s (8 atoms, 1,573 k-points) to 2.0 min (8 atoms, 1,488 k-points) on 4 vCPUs, summing to 3.9 min.", "r²SCAN single point, 4 runs (cell with vacuum): from 32 s (24 atoms, 88 k-points) to 55 s (48 atoms, 64 k-points) on 16 vCPUs (AMD EPYC), summing to 2.9 min.", "Together these used 3.3 vCPU-hours and 4 s of an H100.", "These runs were for 5 cuts of its faces together."]}}